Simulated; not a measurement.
{"formula": "RbHgInI2", "space_group": "C2/m", "property": "Bader charges", "method": {"name": "r²SCAN+rVV10, with Bader's analysis of the density", "program": "our DFT code", "known_error": "In our tests on over 100 crystals, our DFT code's and VASP's mean charges of an element differed by 0.01 e in the median, and by about 0.3 e at most, in perchlorates, where our DFT code's match a calculation with all the electrons."}, "notes": ["Sites are numbered by element in the order of the structure's list, and are given only where an element's atoms differ by 0.05 e or more.", "A Bader charge is not an oxidation state: in a salt it's usually smaller, and in an alloy it also counts how the atoms share the space.", "Our own script averages the atoms' charges, and gives any maximum of the density on a bond between two like atoms of a non-metal or metalloid to those atoms.", "The values leave out spin–orbit coupling.", "The remaining notes are on the crystal's structure and ground state.", "The gap in r²SCAN+rVV10 is typically 20 to 30% too narrow, by our tests."], "structure": {"cell": {"a": 12.789, "b": 4.87, "c": 12.946, "beta": 91.81}, "sites": [["Rb", "4i", 0.1352, 0, 0.3658], ["Hg", "4i", 0.1241, 0, 0.9807], ["In", "4i", 0.3393, 0, 0.1574], ["I", "4i", 0.1465, 0, 0.6452], ["I", "4i", 0.4199, 0, 0.8352]], "relaxed_in": "r²SCAN+rVV10", "starting_structure": "a calculated one from the Alexandria database"}, "values": {"mean_charges_e": {"Rb": 0.81, "Hg": -0.07, "In": 0.61, "I": -0.68}, "charges_of_unlike_sites_e": {"I1": -0.75, "I2": -0.6}, "mean_basin_volumes_Å3": {"Rb": 29.5, "Hg": 32.2, "In": 28.6, "I": 51.6}}, "ground_state": {"method": "r²SCAN+rVV10", "program": "our DFT code", "energy_above_hull_meV_per_atom": 67, "magnetic_order": "none"}, "notes_on_the_results": {"notes": ["The basins leave out 4% of the cell, where the density is under 0.001 electrons per bohr³."]}, "run_times": {"this_property": ["Our DFT code, r²SCAN+rVV10 single point with Bader charges (10 atoms, 108 k-points): 18 s on 16 vCPUs (Intel Xeon)."]}}